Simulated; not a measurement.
{"formula": "Y6RhPd2", "space_group": "P2_1/c", "property": "relaxed structure and formation energy", "method": {"name": "r²SCAN", "program": "dft", "known_error": "On alloys and other crystals with few anions or none in our tests, it missed measured formation enthalpies by 0.05 eV per atom and volumes by 1.5% on average. Its competing phases and elements may have used any of our builds. Put on one zero, their energies agreed within 0.13 meV per atom in nine of ten, but about one magnetic run in fifty ended in another state."}, "notes": ["The hull is built from a list of measured and predicted phases of these elements, in the same method. Most of those were relaxed by a learned potential and then loosely by DFT, which in a few left the potential's cell as it was.", "In our tests the cohesive energies of 22 transition metals missed by 0.4 eV per atom on average, and a compound carries its elements' errors in proportion.", "The states at the Fermi level are averaged over about 0.1 eV.", "A label such as Y1 counts that element's sites, in the structure's order.", "The formation energy is relative to hcp Y (ferromagnetic in r²SCAN, unlike the real metal; the moments lower that metal by about 40 meV per Y atom), fcc Rh and fcc Pd (ferromagnetic in r²SCAN, unlike the real metal; the moments lower that metal by about 10 meV per Pd atom).", "Our list of phases has no other structure of this formula, so none was compared."], "structure": {"cell": {"a": 6.567, "b": 7.272, "c": 11.955, "beta": 121.83}, "sites": [["Y", "4e", 0.0981, 0.0416, 0.2505], ["Y", "4e", 0.2474, 0.6762, 0.0708], ["Y", "4e", 0.4054, 0.1823, 0.0689], ["Rh", "2a", 0, 0, 0], ["Pd", "4e", 0.3149, 0.1135, 0.759]], "relaxed_in": "r²SCAN", "before_relaxation": {"source": "a calculated one from the Alexandria database", "space_group": "P2_1/c", "cell": {"a": 6.557, "b": 7.359, "c": 11.92, "beta": 122.44}, "sites": [["Y", "4e", 0.1015, 0.039, 0.2532], ["Y", "4e", 0.2414, 0.6742, 0.068], ["Y", "4e", 0.4093, 0.1835, 0.068], ["Rh", "2a", 0, 0, 0], ["Pd", "4e", 0.3164, 0.1159, 0.7573]]}}, "values": {"formation_energy_eV_per_atom": -0.59, "energy_above_hull_meV_per_atom": 55, "cohesive_energy_eV_per_atom": 4.85, "band_gap_eV": 0.0, "states_at_fermi_level_per_eV_per_atom": 0.78, "unenhanced_sommerfeld_coefficient_mJ_per_K2_per_mol_of_atoms": 1.85, "density_g_per_cm3": 5.81, "volume_Å3_per_atom": 26.95, "magnetic_order": "none", "kind_of_order_is_decided_in_this_method": false, "dimensions_of_bonding": 3, "is_polar": false, "nearest_neighbours_Å": {"Y–Rh": 2.69, "Y–Pd": 2.86}, "neighbours": {"Y1": "1 Rh at 2.73 Å and 2 Pd at 2.86 and 2.88 Å", "Y2": "1 Rh at 2.73 Å, 2 Pd at 2.93 and 2.94 Å and 10 Y at 3.61 to 3.86 Å [1 more Pd at 3.75 Å]", "Y3": "1 Rh at 2.69 Å, 3 Pd (1 at 2.87, 1 at 3.03 and 1 at 3.46 Å) and 10 Y at 3.61 to 3.85 Å", "Rh": "6 Y (2 at 2.69 and 4 at 2.73 Å) [octahedron]", "Pd": "7 Y (6 at 2.86 to 3.03 and 1 at 3.46 Å)"}, "shortest_distances_of_other_pairs_Å": {"Rh–Pd": 3.87}, "lowest_mixture_of_other_formulas": [{"formula": "Y3Rh", "space_group": "Pnma", "share_of_atoms": 0.444, "formation_energy_eV_per_atom": -0.52, "structure_is_from": "the Materials Project"}, {"formula": "YPd", "space_group": "Cmcm", "share_of_atoms": 0.333, "formation_energy_eV_per_atom": -0.921, "structure_is_from": "the Materials Project"}, {"formula": "Y3Pd", "space_group": "Pnma", "share_of_atoms": 0.222, "formation_energy_eV_per_atom": -0.481, "structure_is_from": "the Materials Project"}], "energy_above_that_mixture_meV_per_atom": 55}, "notes_on_the_results": {"notes": ["DFT reaches this structure both by itself and after a learned potential has taken the relaxation's first steps. No distortion of lower symmetry was looked for, except any that an order of spins or orbitals brings, so the crystal may be unstable against one.", "No lower state came from starting with parallel or opposed spins.", "Without a learned potential's first steps, moments of up to 0.03 μB survive, but gain under 1 meV per atom."]}, "run_times": {"relaxation_and_ground_state": ["The learned potential PET-MAD, first guess at the structure, which DFT may not use (18 atoms): 16 s on 4 vCPUs (AMD EPYC).", "r²SCAN single point, 2 runs (18 atoms, 24 k-points, spin-polarised): 67 s to 4.0 min each on 4 vCPUs (Intel Xeon).", "r²SCAN single point, 24 runs (18 atoms): from 11 s (96 k-points, light settings) to 11 min (96 k-points, spin-polarised, light settings) on 16 vCPUs (Intel Xeon), summing to 48 min.", "r²SCAN relaxation, 4 runs (18 atoms): from 40 s (90 k-points, 5 steps) to 1.9 min (90 k-points, spin-polarised, 4 steps) on 16 vCPUs (Intel Xeon), summing to 4.5 min.", "r²SCAN single point with band energies (18 atoms, 96 k-points, bands at 158 k-points): 37 s on 16 vCPUs (Intel Xeon).", "Together these used 15 vCPU-hours."]}}